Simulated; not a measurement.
{"film": "amorphous In–Ga–Zn oxide (In:Ga:Zn = 1:4:1)", "defect": "one added H", "series": "Added H atoms in amorphous In–Ga–Zn oxide (In:Ga:Zn = 1:4:1), from site to site", "method": "Plane-wave PAW DFT in our DFT code, at the one k-point (¼, ¼, ¼) and at the film's own fixed lattice. r²SCAN found the structures, with the middle of a smooth cutoff at 330 eV in the searches and then at 540 eV. HSE06, DD-PBE0 and HISS are single points at those structures, at 510 eV. DD-PBE0 has 1/ε∞ = 0.294 of exact exchange, by the film's calculated ε∞, and HISS is a double range-separated hybrid. An even number of electrons was relaxed without spin, and then tested for a lower magnetic state in r²SCAN, but in the hybrids only at saddles with a narrow gap. \"HSE06, relaxed\" is no single point, but has each structure converged again in HSE06. At each charge DFT relaxed starting structures about the site, and for a full shell that stayed there a learned potential proposed more. The lowest form at the site was taken, which needn't be the lowest in the cell. Where hops were searched, it then settled, step by step, into any lower minimum that it reaches with its electrons kept, either over less than 0.2 eV or, if that minimum is no hop away, by a way no higher than its lowest hop. Values are for the settled form unless they say otherwise. H was searched throughout one sphere, of radius 3.5 Å about an O, so its forms lie at different places. At +1 it's a hydroxyl. At −1 it was searched as H⁻ on metal, and separately as a hydroxyl beside two electrons that metals trap within 4.2 Å of the H, and a level takes the lower of those in each method unless it says otherwise. That second search mostly began by drawing two metals together as the O between them made way. It had no learned potential, hops or settling, so how fast its form arises is unknown, and charge 0 wasn't started from it. A hop moves an O or H by over 1.5 Å to another site, or changes what an H is bonded to. It keeps any trapped electrons at every minimum and saddle on its way, and in r²SCAN has a barrier back of at least 0.15 eV. Its barrier is r²SCAN's highest saddle over the start, with no zero-point energy or correction for images. Where it has several, those within 0.1 eV of that one were tested too, and some lower ones, as where its prefactor is large. Its rate adds the waiting time over any of them that lengthens the wait by a quarter or more in some method. An untested one may still be the slowest. A rate is along that one way, and counts no time in any minimum but the start. A hop's end may fall further. A single hop may be undone, so these aren't the activation energies of diffusion. Climbing-image nudged elastic bands (NEBs) ran towards the likeliest neighbouring minima. A saddle was sought at each hump, and any that converged was relaxed down both sides, until saddles, or NEBs with no hump, joined the two ends, or a few rounds had run. The lowest hops found are given, with each sort of end in turn. Rates are from harmonic transition-state theory with quantum modes and no thermal expansion, times Skodje and Truhlar's tunnelling factor for a parabolic barrier. A prefactor is one saddle's rate divided by exp(−barrier/kT), so it includes the zero-point energy, which the barrier leaves out. Every method's rate has r²SCAN's prefactor, in which any other mode within 15 cm⁻¹ of zero counts as 15. The modes are the whole cell's, at the lower cutoff. Structures and charges are r²SCAN's. In, Ga and Zn count as bonded to O within 2.65, 2.35 and 2.5 Å, and to H within 2.45, 2.2 and 2.25. A bond to O is broken or made if it passes that by 0.15 Å on both sides. Coordinates are in Å from the O, the vacant site, the H or the middle of two H.", "film's_making": "The film is modelled by 8 cubic, periodic and stoichiometric cells of 174 atoms, with no surface and no hydrogen of their own. A learned potential cooled each from a melt, at 10 K/ps from 1,900 to 700 K, at no pressure. r²SCAN relaxed the cells to zero pressure, though a cube keeps a shear stress of about 1 GPa, and aged them: it put a vacancy (neutral, and +2) or a proton at each O, or a hydride beside each metal atom, relaxed, undid that and relaxed again, and kept any form that was over 0.04 eV lower with no O–O or metal–metal bond. A wider search can still find lower ones. A sputtered or ALD film isn't made so, and its structure may differ.", "known_errors": "At 34 sites r²SCAN's search was repeated with twice the effort and another seed. Of their 50 lowest barriers, 37 stayed within 0.05 eV. The rest moved by a median of 24%, and three several-fold, mostly as the defect began in another form. At the full cutoff and with opposite finite differences, 12 hops' r²SCAN prefactors moved by 0.08 of a decade (root mean square; 20%), but the harmonic approximation itself wasn't tested. Converged again in cells eight times as large, in r²SCAN at the lower cutoff, 61 barriers moved by 0.10 eV (root mean square; 12% of their mean), and most where the defect rearranges the film widely. Nine more had saddles whose filled level lay over r²SCAN's conduction edge or within 0.3 eV of it, and at least four of those ionised. Even with their electrons kept at the defect, the nine fell by 25% on average (17% in HSE06 at those structures), and two by over 75%. At the same structures, 31 r²SCAN barriers differed in VASP by 0.05 eV (root mean square; 6%). Against the RPA at the same structures, 36 barriers of defects with H were on average 12% lower in r²SCAN, and 7 to 8% in HSE06 and DD-PBE0, while HISS's scattered by 12%. For 24 of bare vacancies, the root mean square difference was 5% in HSE06 and DD-PBE0, 10% in r²SCAN and 14% in HISS. ", "lab_check": "We found no measurement of single hops in a film, or of H⁻'s, so only H⁺'s long-range diffusion was tested. For H⁺ in crystalline In₂O₃, HSE06's diffusivity at 450 °C was 6 times the measured one, within our bar of 30 times, but its activation energy was 44% (0.21 eV) too high, which misses our bar of 25%. In amorphous InGaZnO₄, HSE06's diffusivity (a geometric mean of eight cells) was off from four measured ones by a factor of 12 (from the logarithms' root mean square), within the bar of 30, being about 12 times too low at 100 °C and 19 times too high at 400. Its activation energy was 54% (0.44 eV) over the slope through those four, which misses the bar of 25%, and the other methods' were 46 to 68% over. The search was widened after the first comparison, in which HSE06 had a factor of 14 and 61%. The four are from one study, by way of a later paper's figure, of films rich in H whose ratio we took to be 1:1:1, and don't lie on one line: deuterium's slope up to 200 °C is 0.89 eV, and H's from 300 °C is 1.29. In crystalline ZnO, where we set no bar as measured slopes disagree, HSE06's diffusivity at 300 °C was about 85 times two measured ones, which traps may lower. Models of films' anneals and transistors' drift that were built on like calculations have missed their tests against measurements.", "cell": {"atoms": "In12 Ga48 Zn12 O102", "side_Å": 12.91, "film's_density_g/cm³": 5.53}, "site": "cell 1, site 95, an O that was chosen at random, apart from its cell's others", "charges": [{"charge": "+1", "start": {"hydrogen_is": "a hydroxyl", "hydrogen": [{"nearest_O_Å": 0.987, "next_O_Å": 1.62, "between_those_O_Å": 2.61, "nearest_O's_metals": "Ga at 1.94 Å (5 O), In at 2.09 Å (5 O)", "Bader_charge_e": 0.62}]}, "search": "18 relaxations at neighbouring places, 42 NEBs and 39 saddles", "hops": [{"hop": "the proton moves to another O", "saddles_on_the_way": 1, "H_moves_Å": [2.38], "film's_change": {"furthest_move": "Zn by 1.53 Å", "move_over_0.5_Å": "2 Zn, 5 O, 1 Ga and 1 In", "bonds_broken": "1 In–O and 3 Zn–O", "bonds_made": "2 Ga–O and 5 Zn–O"}, "saddle": {"its_unstable_mode_moves_most": "O", "hydrogen": [{"nearest_O_Å": 0.98, "next_O_Å": 2.1, "between_those_O_Å": 2.72, "nearest_O's_metals": "Ga at 1.91 Å (4 O), In at 2.30 Å (5 O), In at 2.44 Å (5 O)", "Bader_charge_e": 0.58}], "moving_O's_metals": "Ga at 1.85 Å (5 O), In at 2.02 Å (5 O)", "atoms_within_3.5_Å_of_the_moving_O_xyz": "O 0.00 0.00 0.00; Ga 1.56 0.28 0.94; In -1.54 -1.26 -0.32; H -1.24 -0.08 1.69; O 2.65 -0.04 -0.59; O -1.67 -0.92 1.95; O -0.62 2.40 -1.20; O 1.43 2.24 0.80; O 1.44 -1.10 2.25; Ga 1.88 0.64 -2.10; O -0.46 -3.07 0.08; O -1.62 -1.56 -2.39; O 0.40 0.68 -3.25; Ga 1.00 3.17 -0.75; Ga -1.90 2.87 0.04; Ga 1.24 -3.17 -0.55", "imaginary_wavenumber_cm⁻¹": 103}, "end": {"hydrogen_is": "a hydroxyl", "hydrogen": [{"nearest_O_Å": 0.981, "next_O_Å": 2.16, "between_those_O_Å": 3.13, "nearest_O's_metals": "Ga at 1.96 Å (4 O), In at 2.20 Å (5 O)", "Bader_charge_e": 0.59}]}, "end_over_the_start_eV": {"r²SCAN": 0.82, "HSE06": 0.94, "DD-PBE0": 0.95, "HISS": 1.08, "HSE06, relaxed": 0.94}, "barrier_eV": {"r²SCAN": 1.34, "HSE06": 1.42, "DD-PBE0": 1.44, "HISS": 1.58}, "barrier's_range_across_methods": {"eV": 0.24, "percent_of_their_mean": 17}, "zero-point_change_eV": -0.07, "rates": {"100 °C": {"prefactor_THz": 560.0, "log10_of_the_rate_per_second": {"r²SCAN": -3.3, "HSE06": -4.4, "DD-PBE0": -4.7, "HISS": -6.5}, "range_in_decades": 3.2, "H's_rate_over_D's": 1.0}, "250 °C": {"prefactor_THz": 450.0, "log10_of_the_rate_per_second": {"r²SCAN": 1.8, "HSE06": 1.0, "DD-PBE0": 0.8, "HISS": -0.5}, "range_in_decades": 2.3, "H's_rate_over_D's": 1.0}, "400 °C": {"prefactor_THz": 420.0, "log10_of_the_rate_per_second": {"r²SCAN": 4.6, "HSE06": 4.0, "DD-PBE0": 3.9, "HISS": 2.8}, "range_in_decades": 1.8, "H's_rate_over_D's": 1.0}}, "notes": ["At the saddle, relaxing in HSE06 led to another structure, with a move of 0.6 Å, so that has no value."]}, {"hop": "the proton moves to another O", "saddles_on_the_way": 2, "H_moves_Å": [4.04], "film's_change": {"furthest_move": "O by 1.23 Å", "move_over_0.5_Å": "7 O, 2 Zn and 3 Ga", "bonds_broken": "1 In–O, 1 Ga–O and 3 Zn–O", "bonds_made": "1 Ga–O and 3 Zn–O"}, "saddle": {"its_unstable_mode_moves_most": "H", "hydrogen": [{"nearest_O_Å": 1.219, "next_O_Å": 1.24, "between_those_O_Å": 2.46, "nearest_O's_metals": "Ga at 2.01 Å (5 O), Ga at 2.10 Å (5 O), In at 2.30 Å (5 O)", "Bader_charge_e": 0.59}], "atoms_within_3.5_Å_of_the_moving_H_xyz": "H 0.00 0.00 0.00; O -0.71 0.95 -0.26; O 0.80 -0.92 0.26; Ga -0.33 -2.07 -0.61; Ga 0.60 1.78 1.17; O 1.70 1.64 -0.41; O 0.27 0.47 2.45; Ga 2.51 -0.11 -0.14; Ga 0.29 1.82 -1.77; O -1.95 -1.79 0.18; O -0.28 -1.36 -2.34; In -2.85 0.14 -0.03; O 2.61 -1.03 -1.81", "imaginary_wavenumber_cm⁻¹": 870}, "end": {"hydrogen_is": "a hydroxyl", "hydrogen": [{"nearest_O_Å": 0.992, "next_O_Å": 1.58, "between_those_O_Å": 2.54, "nearest_O's_metals": "Ga at 1.86 Å (4 O), Ga at 2.03 Å (5 O)", "Bader_charge_e": 0.62}]}, "end_over_the_start_eV": {"r²SCAN": 0.85, "HSE06": 0.97, "DD-PBE0": 0.99, "HISS": 1.1, "HSE06, relaxed": 0.97}, "barrier_eV": {"r²SCAN": 1.41, "HSE06": 1.54, "DD-PBE0": 1.57, "HISS": 1.69, "HSE06, relaxed": 1.54}, "barrier's_range_across_methods": {"eV": 0.28, "percent_of_their_mean": 18}, "zero-point_change_eV": -0.15, "rates": {"100 °C": {"prefactor_THz": 1600.0, "log10_of_the_rate_per_second": {"r²SCAN": -3.8, "HSE06": -5.6, "DD-PBE0": -5.9, "HISS": -7.6, "HSE06, relaxed": -5.7}, "range_in_decades": 3.7, "H's_rate_over_D's": 4.3}, "250 °C": {"prefactor_THz": 440.0, "log10_of_the_rate_per_second": {"r²SCAN": 1.1, "HSE06": -0.2, "DD-PBE0": -0.4, "HISS": -1.6, "HSE06, relaxed": -0.2}, "range_in_decades": 2.7, "H's_rate_over_D's": 2.8}, "400 °C": {"prefactor_THz": 240.0, "log10_of_the_rate_per_second": {"r²SCAN": 3.8, "HSE06": 2.9, "DD-PBE0": 2.6, "HISS": 1.7, "HSE06, relaxed": 2.8}, "range_in_decades": 2.1, "H's_rate_over_D's": 2.2}}}, {"hop": "the proton moves to another O", "saddles_on_the_way": 3, "at_the_highest": "a rearrangement on the way", "H_moves_Å": [3.37], "film's_change": {"furthest_move": "O by 0.96 Å", "move_over_0.5_Å": "4 O, 1 Zn and 1 Ga", "bonds_broken": "1 In–O and 1 Zn–O", "bonds_made": "1 Ga–O and 3 Zn–O"}, "saddle": {"its_unstable_mode_moves_most": "O", "hydrogen": [{"nearest_O_Å": 0.985, "next_O_Å": 1.91, "between_those_O_Å": 2.64, "nearest_O's_metals": "Ga at 2.00 Å (5 O), In at 2.10 Å (5 O), Ga at 2.27 Å (5 O)", "Bader_charge_e": 0.6}], "moving_O's_metals": "Ga at 1.82 Å (5 O), In at 2.08 Å (5 O)", "atoms_within_3.5_Å_of_the_moving_O_xyz": "O 0.00 0.00 0.00; Ga 1.31 0.91 0.87; H 0.49 -1.05 1.51; In -1.94 -0.75 0.00; O 0.96 -0.78 2.34; O 2.50 0.63 -0.60; Ga 0.81 -2.61 -0.48; O -0.87 -2.65 0.23; Ga 1.57 1.18 -2.10; O -2.06 -0.64 2.10; O 1.03 2.78 0.81; O -0.97 2.74 -1.04; O -2.01 -1.04 -2.12; O 2.23 -2.09 0.57; O 0.83 -2.06 -2.26; O 0.03 1.14 -3.17", "imaginary_wavenumber_cm⁻¹": 63}, "end": {"hydrogen_is": "a hydroxyl", "hydrogen": [{"nearest_O_Å": 0.98, "next_O_Å": 2.1, "between_those_O_Å": 3.07, "nearest_O's_metals": "Ga at 2.04 Å (5 O), In at 2.14 Å (5 O), Ga at 2.14 Å (5 O)", "Bader_charge_e": 0.6}]}, "end_over_the_start_eV": {"r²SCAN": 1.2, "HSE06": 1.35, "DD-PBE0": 1.38, "HISS": 1.52, "HSE06, relaxed": 1.34}, "barrier_eV": {"r²SCAN": 1.43, "HSE06": 1.55, "DD-PBE0": 1.58, "HISS": 1.71, "HSE06, relaxed": 1.54}, "barrier's_range_across_methods": {"eV": 0.28, "percent_of_their_mean": 18}, "zero-point_change_eV": -0.07, "rates": {"100 °C": {"prefactor_THz": 310.0, "log10_of_the_rate_per_second": {"r²SCAN": -4.8, "HSE06": -6.4, "DD-PBE0": -6.8, "HISS": -8.6, "HSE06, relaxed": -6.3}, "range_in_decades": 3.8, "H's_rate_over_D's": 1.0}, "250 °C": {"prefactor_THz": 270.0, "log10_of_the_rate_per_second": {"r²SCAN": 0.6, "HSE06": -0.5, "DD-PBE0": -0.8, "HISS": -2.1, "HSE06, relaxed": -0.4}, "range_in_decades": 2.7, "H's_rate_over_D's": 1.0}, "400 °C": {"prefactor_THz": 250.0, "log10_of_the_rate_per_second": {"r²SCAN": 3.7, "HSE06": 2.8, "DD-PBE0": 2.6, "HISS": 1.6, "HSE06, relaxed": 2.9}, "range_in_decades": 2.1, "H's_rate_over_D's": 1.0}}}]}, {"charge": "−1", "start": {"hydrogen_is": "H on metal", "hydrogen": [{"nearest_O_Å": 2.271, "its_metals": "Ga at 1.60 Å (4 O), Ga at 1.66 Å (4 O)", "Bader_charge_e": -0.47}]}, "search": "22 relaxations at neighbouring places, 16 NEBs and 20 saddles", "ionising": "It can give electrons to the conduction band, as it becomes a hydroxyl. In r²SCAN the lowest such way found has its top 0.84 eV over the start. That is only an upper bound, and has no rate, since the band lies well over its true edge at this k-point. That way is lower than any hop that was found at this charge, so in r²SCAN it would probably ionise first.", "hops": [{"hop": "from H on metal to a hydroxyl", "saddles_on_the_way": 2, "H_moves_Å": [1.29], "film's_change": {"furthest_move": "O by 1.77 Å", "move_over_0.5_Å": "2 O and 1 Zn", "bonds_broken": "1 Ga–O and 2 Zn–O", "bonds_made": "1 In–O and 2 Zn–O"}, "saddle": {"its_unstable_mode_moves_most": "H", "hydrogen": [{"nearest_O_Å": 1.396, "next_O_Å": 2.56, "between_those_O_Å": 2.45, "nearest_O's_metals": "Ga at 1.83 Å (4 O), Ga at 2.07 Å (5 O), In at 2.52 Å (5 O)", "its_metals": "Ga at 1.66 Å (3 O)", "Bader_charge_e": 0.05}], "atoms_within_3.5_Å_of_the_moving_H_xyz": "H 0.00 0.00 0.00; O 1.19 0.35 -0.63; Ga -1.32 0.06 1.01; Ga 0.53 0.75 -2.29; O 1.88 0.27 1.72; Ga 1.98 1.80 0.63; O 0.59 -2.58 1.05; O -1.57 1.95 1.38; Ga -0.76 -2.81 -0.30; O -1.22 -0.77 2.70; O -1.90 -1.93 -1.56; Zn -1.83 2.49 -0.49; In 2.91 -1.10 0.50; O -3.07 -0.59 0.62; O -0.71 2.17 -2.22; O 0.40 -2.73 -1.75; O 0.89 3.20 0.13", "imaginary_wavenumber_cm⁻¹": 762}, "end": {"hydrogen_is": "a hydroxyl", "hydrogen": [{"nearest_O_Å": 0.982, "next_O_Å": 2.29, "between_those_O_Å": 2.47, "nearest_O's_metals": "Ga at 1.84 Å (4 O), Ga at 2.23 Å (5 O)", "Bader_charge_e": 0.52}], "trapped_electrons": {"of_the_highest_filled_level": "Ga with 3 O has 22% (and gains 0.83 e), Ga with 4 O has 11% (and gains 0.34 e)", "closest_of_those_metals": "Ga–Ga at 2.55 Å, against 2.97 in the perfect film"}}, "end_over_the_start_eV": {"r²SCAN": 0.27, "HSE06": 0.3, "DD-PBE0": 0.34, "HISS": 0.52, "HSE06, relaxed": 0.3}, "barrier_eV": {"r²SCAN": 0.88, "HSE06": 1.05, "DD-PBE0": 1.12, "HISS": 1.36, "HSE06, relaxed": 1.06}, "barrier's_range_across_methods": {"eV": 0.48, "percent_of_their_mean": 44}, "zero-point_change_eV": -0.15, "rates": {"100 °C": {"prefactor_THz": 290.0, "log10_of_the_rate_per_second": {"r²SCAN": 2.5, "HSE06": 0.3, "DD-PBE0": -0.7, "HISS": -3.9, "HSE06, relaxed": 0.2}, "range_in_decades": 6.5, "H's_rate_over_D's": 3.0}, "250 °C": {"prefactor_THz": 90.0, "log10_of_the_rate_per_second": {"r²SCAN": 5.5, "HSE06": 3.9, "DD-PBE0": 3.1, "HISS": 0.8, "HSE06, relaxed": 3.8}, "range_in_decades": 4.6, "H's_rate_over_D's": 2.1}, "400 °C": {"prefactor_THz": 53.0, "log10_of_the_rate_per_second": {"r²SCAN": 7.1, "HSE06": 5.9, "DD-PBE0": 5.3, "HISS": 3.5, "HSE06, relaxed": 5.8}, "range_in_decades": 3.6, "H's_rate_over_D's": 1.8}}}, {"hop": "H moves among the metals", "saddles_on_the_way": 1, "H_moves_Å": [2.83], "film's_change": {"furthest_move": "O by 1.48 Å", "move_over_0.5_Å": "6 O, 1 Zn and 2 In", "bonds_broken": "1 In–O and 2 Zn–O", "bonds_made": "3 In–O, 1 Ga–O and 3 Zn–O"}, "saddle": {"its_unstable_mode_moves_most": "H", "hydrogen": [{"nearest_O_Å": 2.099, "its_metals": "Ga at 1.53 Å (4 O)", "Bader_charge_e": -0.37}], "atoms_within_3.5_Å_of_the_moving_H_xyz": "H 0.00 0.00 0.00; Ga -1.26 0.87 -0.05; O 0.46 -2.05 0.01; O 1.97 1.03 0.37; Ga -0.72 -1.71 1.51; O -1.71 -0.18 1.73; O -0.68 1.57 -1.75; Ga 1.21 0.72 2.04; Ga -0.85 -2.16 -1.38; O 0.96 -1.06 2.46; O -3.01 0.30 -0.53; O -1.71 2.65 0.42; O -1.94 -2.55 0.15; O -0.08 1.78 2.85; In 3.31 -0.44 -0.48; O 0.33 -2.00 -2.82; Ga 2.12 2.76 -0.29", "imaginary_wavenumber_cm⁻¹": 170}, "end": {"hydrogen_is": "H on metal", "hydrogen": [{"nearest_O_Å": 2.216, "its_metals": "Ga at 1.71 Å (4 O), Ga at 1.81 Å (4 O)", "Bader_charge_e": -0.48}]}, "end_over_the_start_eV": {"r²SCAN": 0.19, "HSE06": 0.3, "DD-PBE0": 0.33, "HISS": 0.46, "HSE06, relaxed": 0.3}, "barrier_eV": {"r²SCAN": 0.93, "HSE06": 0.98, "DD-PBE0": 1.0, "HISS": 1.11, "HSE06, relaxed": 0.98}, "barrier's_range_across_methods": {"eV": 0.18, "percent_of_their_mean": 18}, "zero-point_change_eV": -0.05, "rates": {"100 °C": {"prefactor_THz": 12.0, "log10_of_the_rate_per_second": {"r²SCAN": 0.5, "HSE06": -0.2, "DD-PBE0": -0.4, "HISS": -1.9, "HSE06, relaxed": -0.2}, "range_in_decades": 2.5, "H's_rate_over_D's": 1.3}, "250 °C": {"prefactor_THz": 9.6, "log10_of_the_rate_per_second": {"r²SCAN": 4.0, "HSE06": 3.5, "DD-PBE0": 3.3, "HISS": 2.3, "HSE06, relaxed": 3.5}, "range_in_decades": 1.8, "H's_rate_over_D's": 1.2}, "400 °C": {"prefactor_THz": 8.5, "log10_of_the_rate_per_second": {"r²SCAN": 6.0, "HSE06": 5.6, "DD-PBE0": 5.4, "HISS": 4.6, "HSE06, relaxed": 5.6}, "range_in_decades": 1.4, "H's_rate_over_D's": 1.2}}}]}], "note_on_the_runs": "A run of rough relaxations has up to four, with the time of all and the steps of the longest.", "run_times": ["rough r²SCAN relaxations of a search, in our DFT code, 11 runs (175 atoms): 215 to 1,759 s each on 4 vCPUs (AMD EPYC, Intel Xeon).", "rough r²SCAN bands, with their saddles and descents, in our DFT code, 58 runs (175 atoms): 135 to 5,510 s each on 4 vCPUs (AMD EPYC, Intel Xeon).", "r²SCAN saddle search and single point, in our DFT code, 6 runs (175 atoms): 175 to 793 s each on 8 vCPUs (AMD EPYC, Intel Xeon).", "single points in HSE06, DD-PBE0, HISS, with the search for lower states, in our DFT code, 10 runs (175 atoms): 42 to 51 s each on one H100.", "HSE06 saddle search and single point, in our DFT code, 5 runs (175 atoms): 30 to 63 s each on one H100.", "r²SCAN relaxation and single point, in our DFT code, 5 runs (175 atoms): 160 to 245 s each on 8 vCPUs (AMD EPYC).", "HSE06 relaxation and single point, in our DFT code, 5 runs (175 atoms): 27 to 36 s each on one H100.", "the whole cell's rough r²SCAN force constants, by finite differences, in our DFT code, 9 runs (175 atoms): 203 to 254 s each on one H100.", "single points in r²SCAN, HSE06, DD-PBE0, HISS, with the search for lower states, in our DFT code, 4 runs (175 atoms): 40 to 59 s each on one H100."]}